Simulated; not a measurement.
{"formula": "KV10S16", "space_group": "P2/c", "property": "electric field gradients and quadrupole couplings", "method": {"name": "r²SCAN", "program": "dft", "known_error": "In our tests on 74 crystals, none a known magnet or with a U, 83 quadrupole couplings lay typically 10% from the measured ones, but small ones can be far off, and in four salts with nearly degenerate d orbitals Fe's Mössbauer splittings were mostly 1.6 to 3 times too large."}, "notes": ["The gradients are for atoms at rest. Vzz is the tensor's principal value of largest size. A coupling is the size of eQVzz/h, for the isotope's tabulated quadrupole moment Q (Stone, IAEA, INDC(NDS)-0833, 2021). A site's number counts its element's sites in the structure's order.", "The gradients are those of the magnetic state, whose order, uneven filling of the orbitals or slight distortion can give a site a gradient or an asymmetry that the structure's symmetry forbids. Where it makes a site's atoms differ, the largest is given. An NQR line leaves out the hyperfine field of that order, which would split it.", "The remaining notes are on the crystal's structure and ground state.", "A measured crystal that otherwise matches it is reported with a distortion to a lower symmetry, which the calculated one lacks.", "Without a U, r²SCAN can turn an insulating sulfide or selenide with moments into a metal, as r²SCAN did GaV₄S₈ in our tests, though most such metals had no gap in HSE06 either.", "r²SCAN can give a metal moments that are too large, or that the real one lacks, and can choose the wrong order.", "r²SCAN's large moments on V made several metals' volumes over 5% too large in our tests."], "caution": "Some of these results are doubtful; see the notes after them.", "values": {"sites": {"K": {"Vzz_1e21_V_per_m2": -0.49, "asymmetry": 0.29, "isotope": "39K", "quadrupole_coupling_size_MHz": 0.707, "highest_NQR_line_MHz": 0.359}, "V1": {"Vzz_1e21_V_per_m2": 2.31, "asymmetry": 0.66, "Vzz_axis": "at 17° to its shortest bond (to S)", "isotope": "51V", "quadrupole_coupling_size_MHz": 2.9, "highest_NQR_line_MHz": 0.593}, "V2": {"Vzz_1e21_V_per_m2": 2.31, "asymmetry": 0.66, "Vzz_axis": "at 17° to its shortest bond (to S)", "isotope": "51V", "quadrupole_coupling_size_MHz": 2.91, "highest_NQR_line_MHz": 0.594}, "V3": {"Vzz_1e21_V_per_m2": 3.21, "asymmetry": 0.29, "Vzz_axis": "at 19° to its shortest bond (to S)", "isotope": "51V", "quadrupole_coupling_size_MHz": 4.03, "highest_NQR_line_MHz": 0.857}, "V4": {"Vzz_1e21_V_per_m2": 3.12, "asymmetry": 0.33, "Vzz_axis": "at 20° to its shortest bond (to S)", "isotope": "51V", "quadrupole_coupling_size_MHz": 3.92, "highest_NQR_line_MHz": 0.831}, "V5": {"Vzz_1e21_V_per_m2": 4.09, "asymmetry": 0.77, "Vzz_axis": "towards a neighbouring S", "isotope": "51V", "quadrupole_coupling_size_MHz": 5.14, "highest_NQR_line_MHz": 1.03}, "V6": {"Vzz_1e21_V_per_m2": 3.79, "asymmetry": 0.75, "Vzz_axis": "towards a neighbouring S", "isotope": "51V", "quadrupole_coupling_size_MHz": 4.77, "highest_NQR_line_MHz": 0.96}, "S1": {"Vzz_1e21_V_per_m2": -3.64, "asymmetry": 0.06, "isotope": "33S", "quadrupole_coupling_size_MHz": 6.11, "highest_NQR_line_MHz": 3.06}, "S2": {"Vzz_1e21_V_per_m2": -3.59, "asymmetry": 0.05, "isotope": "33S", "quadrupole_coupling_size_MHz": 6.02, "highest_NQR_line_MHz": 3.01}, "S3": {"Vzz_1e21_V_per_m2": 5.1, "asymmetry": 0.9, "isotope": "33S", "quadrupole_coupling_size_MHz": 8.56, "highest_NQR_line_MHz": 4.82}, "S4": {"Vzz_1e21_V_per_m2": 5.08, "asymmetry": 0.9, "isotope": "33S", "quadrupole_coupling_size_MHz": 8.53, "highest_NQR_line_MHz": 4.8}, "S5": {"Vzz_1e21_V_per_m2": -3.13, "asymmetry": 0.55, "isotope": "33S", "quadrupole_coupling_size_MHz": 5.26, "highest_NQR_line_MHz": 2.76}, "S6": {"Vzz_1e21_V_per_m2": -3.01, "asymmetry": 0.58, "isotope": "33S", "quadrupole_coupling_size_MHz": 5.06, "highest_NQR_line_MHz": 2.67}, "S7": {"Vzz_1e21_V_per_m2": -2.22, "asymmetry": 0.03, "isotope": "33S", "quadrupole_coupling_size_MHz": 3.72, "highest_NQR_line_MHz": 1.86}, "S8": {"Vzz_1e21_V_per_m2": -2.26, "asymmetry": 0.04, "isotope": "33S", "quadrupole_coupling_size_MHz": 3.8, "highest_NQR_line_MHz": 1.9}}}, "structure": {"cell": {"a": 8.574, "b": 6.951, "c": 17.563, "beta": 104.21}, "sites": [["K", "2e", 0, 0.1251, 0.25], ["V", "2f", 0.5, 0.3761, 0.25], ["V", "2f", 0.5, 0.8739, 0.25], ["V", "4g", 0.1469, 0.1251, 0.037], ["V", "4g", 0.147, 0.3751, 0.5379], ["V", "4g", 0.4844, 0.1251, 0.4012], ["V", "4g", 0.4837, 0.3751, 0.9008], ["S", "4g", 0.0105, 0.1249, 0.5879], ["S", "4g", 0.0099, 0.3748, 0.0874], ["S", "4g", 0.3212, 0.1251, 0.8359], ["S", "4g", 0.321, 0.3751, 0.3358], ["S", "4g", 0.3339, 0.125, 0.1757], ["S", "4g", 0.3338, 0.375, 0.6757], ["S", "4g", 0.3422, 0.1253, 0.511], ["S", "4g", 0.3421, 0.3753, 0.011]], "relaxed_in": "r²SCAN", "starting_structure": "a measured one from the Crystallography Open Database"}, "ground_state": {"method": "r²SCAN", "program": "dft", "energy_above_hull_meV_per_atom": 6, "magnetic_order": "antiferromagnetic", "kind_of_order_is_decided_in_this_method": false}, "notes_on_the_results": {"notes": ["By Löwdin's projections, V3's d orbitals hold 3.72 electrons, and dxy + dx²−y² − (dxz + dyz)/2 − dz² is +0.22, with z along the axis of Vzz; V5's d orbitals hold 3.69 electrons, and dxy + dx²−y² − (dxz + dyz)/2 − dz² is +0.30, with z along the axis of Vzz; V6's d orbitals hold 3.69 electrons, and dxy + dx²−y² − (dxz + dyz)/2 − dz² is +0.28, with z along the axis of Vzz. These counts move charge from anions to cations, so they compare only between sites with like neighbours, and to about 0.03 electron. A positive imbalance makes Vzz more positive, but uneven p orbitals, which aren't counted, often outweigh it.", "At K, S1, S2, S3, S4, S5, S6, S7 and S8, a coarser mesh of k-points may change the gradient by up to a quarter, or by 0.04 × 10²¹ V/m² where it is small.", "Where the asymmetry is near 1, Vzz's sign and axis say little.", "The remaining notes are on the crystal's structure and ground state.", "Its volume ends 8% larger than in the measured structure from which it began, which is beyond the usual error.", "The crystal's relaxation began in space group P2 with 54 atoms in the primitive cell, and ended within 0.03 Å of the higher symmetry of space group P2/c.", "The magnetic order is undecided, since the lowest states are too close to rank with confidence.", "Against the structure on which the magnetic orders were first compared, the lowest one's relaxation strains the crystal by up to 1.7% and shifts atoms by up to 0.07 Å."]}, "run_times": {"this_property": ["r²SCAN single point with electric field gradients (108 atoms, 48 k-points, spin-polarised): 5.5 min on 32 vCPUs (AMD EPYC).", "r²SCAN single point with electric field gradients (108 atoms, 30 k-points, spin-polarised): 11 min on 16 vCPUs (AMD EPYC).", "r²SCAN single point (108 atoms, 48 k-points, spin-polarised): 5.9 min on 32 vCPUs (Intel Xeon).", "Together these used 9.1 vCPU-hours."]}}